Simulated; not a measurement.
{"formula": "BaY2F8", "space_group": "I-42m", "property": "orbital make-up of the electronic states", "method": {"name": "r²SCAN, with Löwdin's projections of the states", "program": "our DFT code", "known_error": "In our tests on 61 crystals, our DFT code and VASP agreed within 0.05 eV on a centre and 1 point on a share nine times in ten, but another choice of orbitals often changes a share by 10 to 60% of itself, and typically moves a centre by 0.1 eV, or by 0.3 for an early metal's d and 0.7 for a metal's p."}, "notes": ["Our DFT code projects the states on free atoms' orbitals, made orthogonal by Löwdin's method, and our own script averages over energy, so counts and shares are approximate.", "A shell's centre is the mean energy of the middle 80% of its filled states, over all its element's atoms, and its marks are the means around their 10% and 90% points. Its count includes its share of the bonds, so a formally empty shell has one too.", "What a shell has below the lowest energy that is counted, as in the 2s bands of N, O and F, is left out, so its count can be short.", "Energies are from the valence-band top, and states are counted down to −12 eV, or −17 for Ba 5p. A shell may have gaps between its marks, so its centre is a mean and needn't be a level. Weight in a distant band can pull a mark far out, and the centre too.", "The shares of the highest filled and the lowest empty state are means over any states that are degenerate with them. Those within 0.3 eV can differ, since a flatter band nearby can outweigh that state.", "The empty d shell of Ba is projected on for the shares, and not for the counts.", "The d shells of Ba and Y are wide enough to take in part of the neighbours' states, so their weight in the filled states can be too high.", "These states are calculated without spin–orbit coupling, which would split Ba 5p.", "The remaining notes are on the crystal's structure and ground state.", "The gap of a halide in r²SCAN is typically 25 to 35% too narrow, by our tests."], "caution": "Some of these results are doubtful; see the notes after them.", "values": {"filled_shells": {"Ba 5p": {"electrons_per_atom": 5.9, "centre_eV": -7.85, "lower_mark_eV": -7.9, "upper_mark_eV": -6.4}, "Y 4d": {"electrons_per_atom": 1.0, "centre_eV": -1.65, "lower_mark_eV": -2.3, "upper_mark_eV": -0.5}, "F 2p": {"electrons_per_atom": 5.6, "centre_eV": -0.95, "lower_mark_eV": -2.1, "upper_mark_eV": -0.1}}, "shares_within_0.3_eV_of_the_valence_band_top_percent": {"F 2p": 97, "Y 4d": 1, "the rest": 1}, "shares_within_0.3_eV_of_the_conduction_band_bottom_percent": {"F 2p": 1, "Y 4d": 1, "the rest": 98}, "shares_of_the_highest_filled_state_percent": {"F 2p": 98, "the rest": 1}, "shares_of_the_lowest_empty_state_percent": {"the rest": 99}}, "structure": {"cell": {"a": 5.368, "c": 13.447}, "sites": [["Ba", "2a", 0, 0, 0], ["Y", "4e", 0, 0, 0.311], ["F", "8i", 0.2062, 0.2062, 0.4144], ["F", "8i", 0.2059, 0.2059, 0.1911]], "relaxed_in": "r²SCAN", "starting_structure": "a calculated one from the Alexandria database"}, "ground_state": {"method": "r²SCAN", "program": "our DFT code", "energy_above_hull_meV_per_atom": 138, "magnetic_order": "none"}, "notes_on_the_results": {"notes": ["The highest energy at which Ba 5p holds most of the states is −7.81 eV, and the next band begins 5.35 eV above that.", "The rest of the states lies in shells that aren't named, such as most elements' outer s, or in no orbital, as between the atoms. At the conduction-band bottom it is so large that the named shells are a poor description. Most metals' empty p shells aren't projected on, so their neighbours' counts and shares take in part of that weight.", "The remaining notes are on the crystal's structure and ground state.", "The crystal lies 138 meV per atom above another structure of this formula, one from the Materials Project in space group C2/m."]}, "run_times": {"this_property": ["Our DFT code, r²SCAN single point with density of states, 2 runs (11 atoms, 5×5×5 k-mesh, 11×11×11 k-mesh for the density of states): 19 to 22 s each on 16 vCPUs (Intel Xeon).", "Of these, the runs added for the analysis of the shells (methods run: r²SCAN) used 5.9 vCPU-minutes.", "Of these, the runs added for the analysis of the band edges (methods run: r²SCAN) used 5.1 vCPU-minutes.", "A calculation may also rest on runs that weren't added for it."]}}